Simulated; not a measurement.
{"formula": "As2Se2S", "space_group": "C2/m", "property": "point defect", "of": {"defect": "Ge on As's site", "site": ["As", "4i", 0.1076, 0, 0.4223]}, "method": {"name": "DD-RSH-CAM supercell at one k-point, with the atoms held where r²SCAN+rVV10 left them after a search in PBEsol, and corrected for its size", "program": "VASP 6.6.1, with our DFT code for the band gap and the permittivities, and pydefect 0.10.1 for the correction", "known_error": "Seventeen donors' levels were 0.19 eV from measured ones on average, but the six deeper than 0.1 eV were 0.4 off and the worst 1.7."}, "notes": ["Only the nearest neighbours are listed, so longer bonds may be left out."], "caution": "Some of these results are doubtful; see the notes after them.", "structure": {"cell": {"a": 13.73, "b": 3.672, "c": 9.455, "beta": 95.85}, "sites": [["As", "4i", 0.1076, 0, 0.4223], ["As", "4i", 0.2938, 0, 0.8689], ["Se", "4i", 0.2672, 0, 0.3302], ["Se", "4i", 0.4758, 0, 0.7204], ["S", "4i", 0.1431, 0, 0.9568]], "relaxed_in": "r²SCAN+rVV10", "starting_structure": "a calculated one, made by putting other elements into a structure from the Materials Project or the Crystallography Open Database and relaxing it with the learned potential PET-OMat"}, "values": {"host_band_gap_eV": 1.03, "stable_charges": [1, -1], "transition_levels": [{"charges": "+1/-1", "above_valence_band_eV": 0.21, "below_conduction_band_eV": 0.82}]}, "ground_state": {"method": "r²SCAN+rVV10", "program": "our DFT code", "energy_above_hull_meV_per_atom": 36, "magnetic_order": "none"}, "notes_on_the_results": {"notes": ["Charges from +1 to −1 were calculated, in a supercell of 50 atoms whose images lie 9.5 Å apart. There, at one mean-value k-point, away from Γ, VASP relaxed ten defect structures with PBEsol, and then, with r²SCAN+rVV10, the best at each charge that the defect held. A relaxation stops, often at its first step in the second functional, once it is predicted to gain under 4 meV more in the first or 8 meV in the second, and that gain is counted. One that runs out of steps may have up to 50 meV left. The size correction (after Kumagai and Oba) uses a static permittivity of 11 to 180 by axis. Of two sites it is on the one that is lowest at a charge of −1, by 0.09 eV in PBEsol. Its other charges were started only there, and on another site its levels may differ.", "VASP then ran DD-RSH-CAM on three of the defect's structures and on the perfect cell, with the atoms held. Those are the states that were stable in r²SCAN or might become so, and the hybrid hasn't tested any other charge. The valence-band top is the perfect cell's highest level, moved by r²SCAN's step from its k-point to the true top, and the gap of 1.0 eV is DD-RSH-CAM's by our DFT code. DD-RSH-CAM's share of exact exchange falls from 100% at short range to 7% at long range, which is the inverse of the crystal's electronic permittivity, and is half way between at 0.4 Å.", "As the Fermi level rises through the gap, the defect's charge goes from +1 to −1. (+1/−1) lies 0.21 eV above the valence-band top and 0.82 eV below the conduction-band bottom. It takes more than one electron at once (negative U), and there the charge 0 lies 0.11 eV higher.", "Counting from the valence-band top, the study from r²SCAN+rVV10's energies, in HSE06's gap of 1.1 eV, has (0/−1) shallow, under 0.01 eV from the valence-band top by a hydrogen-like model.", "At a charge of −1, it has 3 Se at 2.57 Å and 1 As at 3.02 Å, where As had 3 Se at 2.44 to 2.49 Å. At a charge of +1, it has 5 Se at 2.36 to 2.82 Å, where As had 3 Se at 2.44 to 2.49 Å, and lies 0.6 Å off the site.", "The remaining notes are on the crystal's structure and ground state.", "Another structure of this formula, one from our own calculations in space group P1, whose strongest bonds, judged by their lengths, form layers, lies 34 meV per atom below the crystal.", "At its size, the gap in r²SCAN+rVV10 is typically 20 to 40% too narrow, by our tests, and can be under half the real one."]}, "run_times": {"this_property": ["Our DFT code, r²SCAN DFPT permittivity and Born charges with their ground state (10 atoms, 108 k-points, 525-point k-mesh for the density and further k-points of its own for the field's response): 2.8 min on 16 vCPUs (AMD EPYC).", "Our DFT code, RPA@r²SCAN dielectric matrix at one q-point with its ground state (10 atoms, 3 k-points, 989 empty bands, 150 eV screening cutoff): 20 s on 16 vCPUs (Intel Xeon).", "Our DFT code, DD-RSH-CAM single point (10 atoms, 81 k-points): 2.1 min on 16 vCPUs (AMD EPYC).", "Our DFT code, DD-RSH-CAM's screened stand-in single point with band energies (10 atoms, 81 k-points, bands at 10 k-points): 4.0 min on 16 vCPUs (AMD EPYC).", "Our DFT code, r²SCAN single point, 2 runs (10 atoms): 9 s (40 k-points) and 16 s (160 k-points) on 4 vCPUs (AMD EPYC).", "Our DFT code, r²SCAN single point with band energies (10 atoms, 108 k-points, bands at 159 k-points): 14 s on 16 vCPUs (AMD EPYC).", "Our DFT code, r²SCAN single point with band energies, 4 runs (10 atoms): from 14 s (108 k-points, bands at 20 k-points) to 19 s (96 k-points, bands at 4 k-points) on 4 vCPUs (AMD EPYC), summing to 66 s.", "Our DFT code, HSE06 single point with band energies (10 atoms, 81 k-points, bands at 10 k-points): 3.9 min on 16 vCPUs (AMD EPYC).", "Our DFT code, r²SCAN DFPT Γ-point phonons, permittivity and Born charges with their ground state (10 atoms, 108 k-points, 525-point k-mesh for the density and further k-points of its own for the field's response): 4.3 min on 16 vCPUs (AMD EPYC).", "Our DFT code, r²SCAN DFPT Γ-point phonons with their ground state (10 atoms, 432 k-points): 2.0 min on 16 vCPUs (AMD EPYC).", "pydefect, finite-size charge corrections, 11 runs: 2 to 4 s each on 4 vCPUs, summing to 34 s.", "Its runs, timed or not, include those on the perfect crystal, and the semilocal search for the defect's structures."]}}